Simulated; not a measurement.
{"formula": "Co2Sb3Te", "space_group": "Pm", "property": "electric field gradients and quadrupole couplings", "method": {"name": "r²SCAN", "program": "dft", "known_error": "In our tests on 74 crystals, 83 quadrupole couplings of various elements lay typically 10% from the measured ones, and within 25% four times in five, though small ones can be far off."}, "notes": ["The gradients are for atoms at rest. Vzz is the tensor's principal value of largest size. A coupling is the size of eQVzz/h, for the isotope's tabulated quadrupole moment Q (Stone, IAEA, INDC(NDS)-0833, 2021). A site's number counts its element's sites in the structure's order.", "Spin–orbit coupling is left out, which can move the gradients at and beside Sb and Te. In our tests it moved some heavy elements' by next to nothing, and Bi's in Bi₂Se₃ by over half.", "The remaining notes are on the crystal's structure and ground state.", "r²SCAN puts the magnetic metals Cr, Fe and Co too low in energy beside many of their compounds, so this crystal's energy above the hull may be too high."], "caution": "Some of these results are doubtful; see the notes after them.", "values": {"sites": {"Co1": {"Vzz_1e21_V_per_m2": -3.12, "asymmetry": 0.13, "isotope": "59Co", "quadrupole_coupling_size_MHz": 31.7, "highest_NQR_line_MHz": 6.79}, "Co2": {"Vzz_1e21_V_per_m2": -0.99, "asymmetry": 0.9, "isotope": "59Co", "quadrupole_coupling_size_MHz": 10.0, "highest_NQR_line_MHz": 1.96}, "Sb1": {"Vzz_1e21_V_per_m2": -14.8, "asymmetry": 0.23, "Vzz_axis": "towards a neighbouring Co", "isotope": "121Sb", "quadrupole_coupling_size_MHz": 195, "highest_NQR_line_MHz": 57.8}, "Sb2": {"Vzz_1e21_V_per_m2": -15.4, "asymmetry": 0.16, "Vzz_axis": "towards a neighbouring Co", "isotope": "121Sb", "quadrupole_coupling_size_MHz": 202, "highest_NQR_line_MHz": 60.3}, "Sb3": {"Vzz_1e21_V_per_m2": 28.3, "asymmetry": 0.49, "Vzz_axis": "at 79° to its shortest bond (to Co)", "isotope": "121Sb", "quadrupole_coupling_size_MHz": 372, "highest_NQR_line_MHz": 107}, "Te": {"Vzz_1e21_V_per_m2": 11.6, "asymmetry": 0.17}}}, "structure": {"cell": {"a": 5.341, "b": 3.672, "c": 6.284, "beta": 90.59}, "sites": [["Co", "1a", 0, 0, 0], ["Co", "1b", 0.4959, 0.5, 0.4974], ["Sb", "1a", 0.2087, 0, 0.6397], ["Sb", "1a", 0.7869, 0, 0.358], ["Sb", "1b", 0.719, 0.5, 0.8531], ["Te", "1b", 0.2887, 0.5, 0.1357]], "relaxed_in": "r²SCAN", "starting_structure": "a guess, made by putting other elements into another crystal's structure, and relaxing or resizing it with learned potentials"}, "ground_state": {"method": "r²SCAN", "program": "dft", "energy_above_hull_meV_per_atom": 18, "magnetic_order": "none"}, "notes_on_the_results": {"notes": ["By Löwdin's projections, Sb1's p orbital along the axis of Vzz holds 1.21 electrons, and the two across it 1.08 each on average; Sb2's p orbital along the axis of Vzz holds 1.21 electrons, and the two across it 1.07 each on average; Sb3's p orbital along the axis of Vzz holds 0.93 electrons, and the two across it 1.18 each on average. These counts move charge from anions to cations, so they compare only between sites with like neighbours, and to about 0.03 electron. In our tests such counts followed large changes of a gradient, but not always those of about 10%.", "At Co1, Co2 and Te, a coarser mesh of k-points may change the gradient by up to a quarter, or by 0.04 × 10²¹ V/m² where it is small.", "Where the asymmetry is near 1, Vzz's sign and axis say little."]}, "run_times": {"this_property": ["r²SCAN single point with electric field gradients, 2 runs (6 atoms): 31 s (1,440 k-points) and 64 s (3,168 k-points) on 16 vCPUs (AMD EPYC).", "r²SCAN single point (6 atoms, 700 k-points): 81 s on 4 vCPUs (AMD EPYC).", "Together these used 31 vCPU-minutes."]}}